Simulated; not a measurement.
{"formula": "In4Ga5Sn2", "space_group": "P2/m", "property": "Mössbauer parameters", "of": {"nucleus": "119Sn"}, "method": {"name": "r²SCAN", "program": "dft", "known_error": "In our tests its isomer shifts missed 27 measured ones by 0.12 mm/s on average, and its splittings were typically a quarter off, and too large for tin(II)."}, "notes": ["The parameters are for atoms at rest. Velocities are for the γ ray of 23.87 keV. The splitting has the sign of eQVzz, for the excited level's tabulated quadrupole moment Q of −132 mb (Stone, IAEA, INDC(NDS)-0833, 2021).", "The isomer shift is against CaSnO₃ or SnO₂, from the density at the nucleus by a straight line that is fitted to the measured shifts of 27 sites. How well it ranks similar crystals hasn't been tested.", "Spin–orbit coupling is left out, which can move the gradients at and beside In and Sn. In our tests it moved some heavy elements' by next to nothing, and Bi's in Bi₂Se₃ by over half.", "The remaining notes are on the crystal's structure and ground state.", "r²SCAN puts grey tin, the reference for Sn, about 0.1 eV per atom too far below white tin, the metal (against the real difference in Mehl et al., arXiv:2010.07168). So a metal's formation energy can be about 0.1 eV too high for each Sn atom, as our fit to measured intermetallics also finds, with a wide scatter. That changes its energy above the hull only where elemental Sn is a competing phase."], "values": {"sites": {"Sn": {"isomer_shift_mm_per_s": 2.7, "quadrupole_splitting_mm_per_s": 0.66, "Vzz_1e21_V_per_m2": -7.59, "asymmetry": 0.55, "Vzz_axis": "towards a neighbouring Ga"}}}, "structure": {"cell": {"a": 6.811, "b": 4.272, "c": 9.246, "beta": 102.7}, "sites": [["In", "2m", 0.2306, 0, 0.8808], ["In", "2m", 0.3587, 0, 0.3434], ["Ga", "1b", 0, 0.5, 0], ["Ga", "2n", 0.077, 0.5, 0.2894], ["Ga", "2n", 0.405, 0.5, 0.1129], ["Sn", "2n", 0.2837, 0.5, 0.6144]], "relaxed_in": "r²SCAN", "starting_structure": "a calculated one from the Alexandria database"}, "ground_state": {"method": "r²SCAN", "program": "dft", "energy_above_hull_meV_per_atom": 108, "magnetic_order": "none"}, "notes_on_the_results": {"notes": ["By Löwdin's projections, Sn's valence shell holds 1.49 s and 2.27 p electrons, of which the p orbital along the axis of Vzz holds 0.79 electrons, and the two across it 0.74 each on average. These counts move charge from anions to cations, so they compare only between sites with like neighbours, and to about 0.03 electron. In our tests an imbalance of under 0.2 electron followed the gradient poorly. In a few test crystals an s electron was worth about +3.6 mm/s of shift, and a p electron −0.4."]}, "run_times": {"this_property": ["r²SCAN single point with electric field gradients, 2 runs (11 atoms): 13 s (320 k-points) and 15 s (700 k-points) on 16 vCPUs (AMD EPYC).", "r²SCAN single point (11 atoms, 320 k-points): 20 s on 16 vCPUs (AMD EPYC).", "Together these used 13 vCPU-minutes."]}}